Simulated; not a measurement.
{"formula": "Sr3Ga2As4", "space_group": "C2/c", "property": "large polarons", "method": {"name": "r²SCAN+rVV10, by Fröhlich's model and Feynman's solution of it, from the band masses, the Born charges and the vibrations at Γ, with the response to a field in r²SCAN", "program": "dft", "known_error": "In our tests on six simple semiconductors and halides, the electrons' coupling lay within 20% of the value that follows from measurements in five (listed by Devreese, arXiv:cond-mat/0004497) and was half of it in CuCl (whose measured phonon we took from memory), and holes, edges of d or f bands and compounds of Pb, Bi or Po weren't tested."}, "notes": ["Spin–orbit coupling is left out. Where an edge is made of the levels of As, other than s levels, it can change that carrier's mass severalfold, and the other values change with the mass.", "Masses are in electron masses, at the polar phonons' energy from each band edge, and α is the Fröhlich coupling. The model leaves out short-range forces, which can trap a carrier whatever its α.", "Here k is in the reciprocal vectors of the cell that is given."], "caution": "Some of these results are doubtful; see the notes after them.", "structure": {"cell": {"a": 13.494, "b": 10.486, "c": 6.786, "beta": 90.34}, "sites": [["Sr", "4e", 0, 0.1003, 0.25], ["Sr", "8f", 0.1231, 0.3727, 0.9656], ["Ga", "8f", 0.2037, 0.1206, 0.583], ["As", "8f", 0.1169, 0.3249, 0.477], ["As", "8f", 0.1563, 0.0848, 0.9282]], "relaxed_in": "r²SCAN+rVV10", "starting_structure": "a calculated one from the Materials Project"}, "values": {"electron_frohlich_coupling": 0.746, "electron_polaron_binding_meV": 17, "electron_polaron_mass_m_e": 0.39, "hole_frohlich_coupling": 0.695, "hole_polaron_binding_meV": 16, "hole_polaron_mass_m_e": 0.32, "mean_longitudinal_polar_phonon_meV": 23}, "ground_state": {"method": "r²SCAN+rVV10", "program": "dft", "energy_above_hull_meV_per_atom": 0, "magnetic_order": "none"}, "notes_on_the_results": {"notes": ["ε∞ is 9.20 and ε₀ is 17.0, and 1/ε∞ − 1/ε₀, as a mean over directions, is 0.0497. The longitudinal polar modes that screen most lie between 14 and 31 meV.", "Electrons, at a point near k = (0.42, 0, −0.01): the conductivity mass is 0.34, and α uses ⟨√m⟩² = 0.36. Summed over the polar modes, α is 0.75, and with a mean phonon of 23 meV the length √(ħ/2mω) is 21.6 Å. The polaron is bound by 17.2 meV, and its mass is 0.39.", "Holes, at Γ: the conductivity mass is 0.28, and α uses ⟨√m⟩² = 0.33. Summed over the polar modes, α is 0.70, and with a mean phonon of 23 meV the length √(ħ/2mω) is 22.1 Å. The polaron is bound by 16.4 meV, and its mass is 0.32. With the band's anisotropy, the coupling is taken to add to the polaron's mass as α = 0.90 would in a round band. By direction and band, the masses run from about 0.13 to 0.65 or more, so one mass stands for them only roughly.", "With so narrow a calculated gap, ε∞ and a light band's mass can be far off, and the polarons' values with them.", "The remaining notes are on the crystal's structure and ground state.", "At its size, the gap in r²SCAN+rVV10 is typically 20 to 40% too narrow, by our tests, and can be under half the real one."]}, "run_times": {"this_property": ["r²SCAN+rVV10 finite-difference Γ-point phonons with their ground state (18 atoms, 50 k-points): 15 s on one H100 GPU.", "r²SCAN DFPT permittivity and Born charges with their ground state (18 atoms, 50 k-points, further k-points of its own for the field's response): 2.5 min on 16 vCPUs (AMD EPYC).", "r²SCAN+rVV10 single point with band energies, 3 runs (18 atoms, 24 k-points): from 17 s (bands at 10 k-points) to 59 s (bands at 196 k-points) on 16 vCPUs (Intel Xeon), summing to 2.0 min.", "Together these used 71 vCPU-minutes and 15 s of an H100."]}}